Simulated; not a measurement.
{"material": "amorphous SiO₂/largely crystalline HfO₂ with an oxide layer of 75% Nd and 25% Sm", "family": "dipole layers between amorphous silica and largely crystalline hafnia", "design": {"dopant": "Sm", "codopant": "Nd", "share": 75}, "added_cations_1e14_per_cm2": {"Nd": 5.44, "Sm": 1.81}, "method": "Learned potentials made this structure. NEP89 quenched the two films, and PET-MAD relaxed them, and then, with every mass set to 25 u, melted the middle of the stack at 5000 K, held it at 3200 K for 4.5 ps, cooled it to 1400 K in 9 ps and then to 100 K, and relaxed it. r²SCAN in our DFT code at 500 eV (PAW, Γ point, dipole correction) then relaxed it for up to 12 steps, towards 0.12 eV/Å. Atoms tagged 0 stayed where the potentials put them, and those tagged 2 moved as one body. The undoped stacks' and crystalline oxides' values were calculated beforehand in our DFT code, with the same PAW files. A threshold shift is the vacuum step of a blank, which is the same stack with a layer of HfO₂, less this stack's. The learned potential is poor for open 4f shells, so it melted La in place of Nd, and only the DFT relaxation tells the two apart. There Nd is trivalent, with its 4f electrons held in the core, so their levels are left out of the gap. The learned potential is poor for open 4f shells, so it melted Y in place of Sm, and only the DFT relaxation tells the two apart. There Sm is trivalent, with its 4f electrons held in the core, so their levels are left out of the gap.", "check_against_measurements": "This method missed its check: for six elements, differences between mean shifts were 0.32 V off, where 0.25 was allowed and predicting no change gives 0.44. That supports a large change's direction, and not its size. The other quantities are unchecked. No measured shift was compared for Nd. No measured shift was compared for Sm.", "limits": "There is no silicon channel, gate metal or fixed charge, and the layer was put at the interface by hand. The potentials have no explicit long-range electrostatics. PET-MAD's energies favour large dipoles more than r²SCAN's do, so it probably exaggerates differences between layers. The slab's free faces can set its gap. The melt's height is fixed by an assumed volume for each oxide, which the added thickness mostly repeats.", "note": "This is one small glass. Its step scatters from glass to glass by 0.6 to 1.2 V, depending on the layer, so only the mean of many is a prediction. A state's shares are as our DFT code divides it among the atoms, and another division would give other shares.", "caution": "Some of these results are doubtful; see the notes after them.", "zero_of_the_shifts": "The blank only adds HfO₂ to HfO₂, which should shift nothing, yet its vacuum step lies 0.26 ± 0.05 V from that of the stack with no layer, for an unknown cause. So the zero of these shifts is unsure by about that much, and those from the blank were mostly more negative than the measured ones.", "threshold_shift_of_all_cells_V": {"mean": -0.48, "standard_error": 0.07, "cells": 128, "mean_from_the_stack_with_no_layer": -0.215}, "r2SCAN": {"vacuum_step_hafnia_less_silica_eV": -1.333, "slab_gap_eV": 3.512, "highest_filled_state_shares": {"O": 0.93, "Si": 0.01, "Hf": 0.0, "Nd": 0.05, "Sm": 0.0}, "lowest_empty_state_shares": {"O": 0.39, "Si": 0.0, "Hf": 0.61, "Nd": 0.0, "Sm": 0.0}, "threshold_shift_V": 0.599, "largest_force_left_eV_per_angstrom": 0.044, "dopants": {"Nd": {"effective_coordination_number": 5.35, "oxygen_bond_angstrom": 2.404, "share_of_its_oxygens_on_Si": 0.4, "share_of_its_oxygens_on_Hf": 0.67}, "Sm": {"effective_coordination_number": 6.81, "oxygen_bond_angstrom": 2.426, "share_of_its_oxygens_on_Si": 0.5, "share_of_its_oxygens_on_Hf": 0.67}}, "Si_O_Si_bridges": 42, "oxygens_on_one_Si": 12, "O_O_bonds": 0}, "structure_from_the_learned_potentials": {"cell_angstrom": [10.5, 10.5, 30.0], "elements": "O O Si O O O O O O O Si O O O Si Si O O Si Si O O Si Si O O Si O Si Si O Si Si Si Si Si O Si Si O Si O Si O O O O O Si O O O O O O Si O O O O O O O Si O O Si O O O O O O Hf Hf Hf O O O Hf O O O O O Hf O O O Hf Hf Hf O O O Hf O O O O O Hf O O O O O O O Hf O O O O Hf O Hf O O Hf Hf O O O Hf O O O O O Hf O Hf Hf Hf Hf O Hf O O O Hf O Hf Nd O O Nd O O Sm O Nd O Sm O Nd O O O Nd O Nd O", "tags": "10100010110100101111011010000011100011111111101011110000100000100001011122112221211122111112122221211212212122121111121221112222222111121112222111111111111111111111", "positions_angstrom": [[8.526, 8.8, 10.281], [10.096, 2.97, 6.336], [1.186, 9.822, 11.447], [10.276, 7.886, 8.459], [8.275, 9.634, 7.815], [0.673, 5.413, 7.577], [8.113, 4.424, 10.76], [6.567, 9.819, 5.671], [1.099, 6.338, 10.028], [0.654, 0.776, 12.054], [7.968, 6.648, 6.685], [6.082, 6.754, 13.686], [10.433, 0.871, 7.88], [6.603, 4.826, 8.677], [6.417, 7.436, 12.279], [10.237, 1.318, 6.325], [4.08, 4.055, 13.43], [2.732, 6.639, 17.88], [9.553, 1.287, 12.145], [1.46, 5.037, 10.905], [8.426, 7.992, 5.829], [3.626, 2.33, 11.484], [4.849, 3.232, 12.282], [3.906, 7.888, 8.235], [3.728, 7.11, 12.219], [9.047, 0.356, 5.701], [1.273, 0.52, 8.711], [5.052, 3.951, 6.855], [8.095, 9.594, 6.203], [8.754, 8.41, 8.767], [5.518, 4.114, 11.075], [3.962, 8.438, 11.414], [3.144, 2.711, 9.97], [2.573, 0.771, 6.171], [4.541, 2.48, 7.306], [5.128, 10.182, 6.336], [2.746, 9.556, 11.81], [0.901, 5.269, 13.806], [8.98, 8.924, 11.805], [7.987, 7.973, 12.647], [6.656, 4.986, 10.328], [5.537, 8.833, 11.935], [3.734, 9.737, 16.037], [2.637, 4.254, 10.098], [4.063, 0.216, 14.778], [2.347, 10.496, 7.607], [5.811, 2.12, 12.882], [4.578, 6.407, 8.086], [9.373, 3.532, 10.315], [0.197, 4.037, 11.076], [6.524, 6.503, 10.942], [9.197, 1.97, 10.721], [7.896, 7.128, 8.254], [5.435, 1.147, 7.018], [3.135, 2.264, 6.51], [9.962, 4.317, 7.298], [8.638, 10.431, 12.32], [4.354, 2.448, 8.912], [2.32, 7.533, 7.996], [6.473, 6.124, 6.328], [8.878, 5.3, 6.575], [1.109, 0.936, 5.49], [4.028, 8.415, 9.779], [0.96, 6.769, 8.471], [9.624, 3.639, 8.745], [4.681, 8.892, 7.221], [5.628, 5.337, 7.478], [1.877, 1.813, 9.491], [3.78, 10.468, 5.412], [0.087, 8.722, 11.983], [2.467, 10.252, 16.938], [0.995, 9.907, 9.842], [5.813, 5.588, 22.578], [7.068, 2.086, 24.159], [9.31, 3.667, 14.716], [6.875, 10.418, 17.306], [8.536, 5.59, 22.764], [5.814, 2.087, 22.577], [5.776, 0.337, 24.534], [1.094, 5.348, 20.463], [5.774, 7.343, 24.533], [4.65, 0.384, 20.987], [1.846, 0.468, 20.568], [0.947, 3.689, 14.207], [0.521, 3.839, 24.525], [9.652, 7.338, 23.052], [9.805, 5.542, 13.716], [1.911, 7.047, 20.985], [8.491, 3.183, 18.655], [1.66, 8.897, 20.465], [0.986, 6.349, 16.918], [7.07, 9.085, 24.159], [9.302, 0.908, 20.744], [3.288, 2.089, 22.773], [5.816, 9.083, 22.576], [9.65, 3.838, 23.051], [0.522, 0.338, 24.526], [6.762, 1.477, 16.053], [8.538, 9.087, 22.765], [6.852, 3.88, 20.759], [6.442, 1.279, 18.96], [4.4, 7.341, 23.063], [7.177, 9.278, 15.631], [8.217, 7.336, 24.582], [2.962, 3.838, 24.585], [6.506, 8.79, 18.926], [5.774, 3.841, 24.534], [3.5, 9.008, 19.508], [8.215, 3.838, 24.578], [1.813, 9.087, 24.159], [7.419, 6.875, 17.339], [0.52, 7.338, 24.526], [0.088, 5.641, 18.766], [1.673, 6.201, 14.912], [6.453, 5.807, 20.515], [8.673, 9.917, 17.995], [0.473, 1.875, 20.454], [0.564, 5.582, 22.569], [5.305, 5.508, 18.913], [1.814, 5.586, 24.158], [7.069, 5.588, 24.159], [7.544, 4.445, 15.116], [0.886, 0.54, 14.77], [3.896, 8.16, 15.651], [9.651, 0.339, 23.053], [3.286, 9.091, 22.773], [2.962, 0.339, 24.588], [3.286, 5.59, 22.772], [0.561, 2.086, 22.571], [8.217, 0.337, 24.581], [4.402, 0.339, 23.064], [8.069, 6.908, 20.232], [3.452, 4.671, 18.057], [8.724, 7.952, 18.567], [5.277, 9.091, 20.443], [4.402, 3.841, 23.062], [9.688, 2.434, 16.254], [7.665, 2.219, 20.151], [4.29, 2.89, 17.721], [0.563, 9.084, 22.571], [8.534, 2.087, 22.765], [1.815, 2.088, 24.157], [2.96, 7.338, 24.586], [10.271, 3.656, 17.727], [6.436, 0.316, 14.005], [0.07, 8.603, 19.433], [1.697, 4.303, 17.14], [3.6, 1.007, 18.853], [9.861, 5.076, 16.305], [10.224, 3.779, 20.906], [3.975, 6.156, 14.237], [0.765, 1.994, 18.49], [8.179, 6.877, 15.21], [2.541, 4.156, 19.898], [5.038, 7.363, 17.494], [4.673, 5.414, 16.361], [0.15, 0.095, 16.768], [10.066, 7.808, 16.828], [4.958, 7.22, 21.024], [9.1, 2.208, 13.342], [6.437, 3.635, 16.957], [1.74, 5.481, 12.427], [2.362, 1.751, 13.923], [4.881, 9.911, 17.234]]}, "structure_after_r2SCAN": {"cell_angstrom": [10.5, 10.5, 30.0], "elements": "O O Si O O O O O O O Si O O O Si Si O O Si Si O O Si Si O O Si O Si Si O Si Si Si Si Si O Si Si O Si O Si O O O O O Si O O O O O O Si O O O O O O O Si O O Si O O O O O O Hf Hf Hf O O O Hf O O O O O Hf O O O Hf Hf Hf O O O Hf O O O O O Hf O O O O O O O Hf O O O O Hf O Hf O O Hf Hf O O O Hf O O O O O Hf O Hf Hf Hf Hf O Hf O O O Hf O Hf Nd O O Nd O O Sm O Nd O Sm O Nd O O O Nd O Nd O", "tags": "10100010110100101111011010000011100011111111101011110000100000100001011122112221211122111112122221211212212122121111121221112222222111121112222111111111111111111111", "positions_angstrom": [[8.548, 8.803, 10.278], [10.096, 2.97, 6.336], [1.278, 9.727, 11.42], [10.276, 7.886, 8.459], [8.275, 9.634, 7.815], [0.673, 5.413, 7.577], [8.087, 4.25, 10.762], [6.567, 9.819, 5.671], [1.113, 6.321, 10.024], [0.751, 0.686, 12.021], [7.968, 6.648, 6.685], [6.236, 6.601, 13.656], [10.433, 0.871, 7.88], [6.603, 4.826, 8.677], [6.519, 7.33, 12.265], [10.237, 1.318, 6.325], [4.218, 3.717, 13.446], [2.9, 6.3, 17.86], [9.651, 1.184, 12.087], [1.482, 5.004, 10.875], [8.426, 7.992, 5.829], [3.633, 2.215, 11.436], [4.95, 3.021, 12.194], [3.906, 7.888, 8.235], [3.892, 6.966, 12.081], [9.047, 0.356, 5.701], [1.273, 0.52, 8.711], [5.052, 3.951, 6.855], [8.095, 9.594, 6.203], [8.754, 8.41, 8.767], [5.492, 4.068, 11.056], [4.073, 8.361, 11.389], [3.137, 2.679, 9.956], [2.573, 0.771, 6.171], [4.541, 2.48, 7.306], [5.128, 10.182, 6.336], [2.829, 9.442, 11.809], [1.01, 5.083, 13.761], [9.068, 8.832, 11.788], [8.101, 7.848, 12.613], [6.67, 4.901, 10.326], [5.645, 8.747, 11.958], [3.929, 9.57, 15.917], [2.654, 4.223, 10.07], [4.238, 0.052, 14.647], [2.347, 10.496, 7.607], [5.976, 1.886, 12.583], [4.578, 6.407, 8.086], [9.4, 3.448, 10.309], [0.203, 4.025, 11.061], [6.615, 6.426, 10.914], [9.322, 1.86, 10.651], [7.896, 7.128, 8.254], [5.435, 1.147, 7.018], [3.135, 2.264, 6.51], [9.962, 4.317, 7.298], [8.736, 10.333, 12.324], [4.354, 2.448, 8.912], [2.32, 7.533, 7.996], [6.473, 6.124, 6.328], [8.878, 5.3, 6.575], [1.109, 0.936, 5.49], [4.102, 8.437, 9.756], [0.96, 6.769, 8.471], [9.624, 3.639, 8.745], [4.681, 8.892, 7.221], [5.628, 5.337, 7.478], [1.851, 1.823, 9.473], [3.78, 10.468, 5.412], [0.174, 8.618, 11.918], [2.722, 10.076, 16.904], [1.077, 9.866, 9.819], [6.167, 5.192, 22.42], [7.422, 1.69, 24.001], [9.444, 3.469, 14.686], [7.153, 10.19, 17.088], [8.89, 5.194, 22.607], [6.168, 1.691, 22.419], [6.13, -0.058, 24.376], [1.412, 4.98, 20.321], [6.128, 6.947, 24.376], [4.983, -0.016, 20.839], [2.197, 0.072, 20.322], [1.078, 3.483, 14.066], [0.875, 3.443, 24.368], [10.006, 6.943, 22.894], [9.922, 5.384, 13.701], [2.2, 6.7, 20.854], [8.637, 2.924, 18.482], [2.021, 8.505, 20.184], [1.136, 6.066, 16.877], [7.424, 8.689, 24.001], [9.624, 0.556, 20.557], [3.642, 1.693, 22.616], [6.17, 8.688, 22.418], [10.005, 3.443, 22.893], [0.876, -0.058, 24.369], [6.979, 1.283, 15.885], [8.892, 8.692, 22.608], [7.174, 3.503, 20.688], [6.656, 1.008, 18.813], [4.754, 6.945, 22.906], [7.378, 9.054, 15.438], [8.572, 6.941, 24.424], [3.317, 3.443, 24.428], [6.845, 8.608, 18.764], [6.129, 3.445, 24.376], [3.924, 8.589, 19.278], [8.569, 3.443, 24.42], [2.167, 8.692, 24.001], [7.602, 6.636, 17.232], [0.875, 6.942, 24.369], [0.314, 5.283, 18.695], [1.793, 5.964, 14.893], [6.757, 5.416, 20.343], [8.954, 9.703, 17.787], [0.816, 1.488, 20.293], [0.918, 5.187, 22.412], [5.608, 5.042, 18.768], [2.168, 5.19, 24.0], [7.424, 5.193, 24.001], [7.692, 4.274, 15.08], [1.093, 0.254, 14.648], [4.007, 7.981, 15.568], [10.005, -0.056, 22.895], [3.64, 8.695, 22.616], [3.316, -0.057, 24.431], [3.641, 5.194, 22.614], [0.915, 1.691, 22.414], [8.571, -0.059, 24.423], [4.756, -0.056, 22.907], [8.305, 6.616, 20.06], [3.656, 4.302, 17.868], [8.919, 7.72, 18.381], [5.658, 8.721, 20.313], [4.756, 3.445, 22.904], [9.896, 2.15, 16.138], [7.95, 1.875, 19.985], [4.51, 2.546, 17.53], [0.917, 8.688, 22.414], [8.888, 1.692, 22.607], [2.169, 1.692, 24.0], [3.314, 6.943, 24.429], [10.47, 3.346, 17.636], [6.547, 0.182, 13.898], [0.415, 8.253, 19.176], [1.888, 3.989, 17.008], [4.025, 0.653, 18.718], [10.046, 4.793, 16.259], [10.548, 3.385, 20.743], [4.087, 5.907, 14.141], [0.957, 1.664, 18.332], [8.313, 6.648, 15.107], [2.825, 3.76, 19.764], [5.145, 7.145, 17.452], [4.821, 5.109, 16.273], [0.434, -0.091, 16.679], [10.198, 7.497, 16.669], [5.293, 6.834, 20.848], [9.17, 2.121, 13.248], [6.624, 3.409, 16.9], [1.85, 5.395, 12.397], [2.497, 1.575, 13.792], [5.143, 9.734, 17.056]]}, "notes_on_the_results": {"known_limit": "Where our DFT code holds a lanthanide's 4f shell in the core, it uses pslibrary's PAW files with an added f projector. That projector was set by agreement with VASP, so a repeat in VASP isn't wholly independent. "}, "run_times": ["melt and quench of 2 cells with the learned potential PET-MAD, 64 runs (164 atoms): 2,916 to 4,838 s each on 4 vCPUs (AMD EPYC, Intel Xeon).", "r²SCAN relaxation in our DFT code, 128 runs (164 atoms): 154 to 1,115 s each on 16 vCPUs (AMD EPYC, Intel Xeon).", "HSE06 single point in our DFT code, 4 runs (164 atoms): 474 to 1,267 s each on 16 vCPUs (AMD EPYC, Intel Xeon)."]}